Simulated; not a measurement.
{"material": "amorphous La₉₀Hf₁₀ oxide", "family": "amorphous high-κ oxides", "design": {"base": "La", "second": "Hf", "second_percent": 10, "third": null, "third_percent": 0, "fourth": null, "fourth_percent": 0, "nitrogen": 0}, "nominal_atomic_percent": {"Hf": 3.92, "La": 35.29, "O": 60.78}, "method": "One cell of this glass, which learned potentials quenched from the melt and DFT then relaxed. One cell's values scatter about the glass's. Springs kept the hot anions from pairing. So fast a quench leaves more disorder than a real glass has, and the composition may really crystallise or unmix. VASP then calculated the cells in r²SCAN+rVV10 at one k-point, without spin. A cell counts as relaxed if no force is over 0.15 eV/Å. A learned potential proposes how the ions follow a strain or a field, and directions in which it slides are pinned. That can leave one cell's modulus a fifth too high. The moduli are Voigt's averages, an upper bound. Neighbours are counted within 1.32 times the cation's usual distance to its three nearest anions, and their means are over the cations. The mean bond length averages each kind of bond's median. The formation energy is from the elements' crystals and molecules, whose runs had their own cutoff and k-meshes, with no correction. The electrons' responses are plain r²SCAN's. The spectrum is of independent electrons on a finer mesh, with the empty bands raised by HSE06's shift. Tauc's line is fitted where α is 30,000 to 200,000 per cm, and no gap is given where it ends well below the cells' lowest transitions. The index is at 633 nm, from ε∞ in a finite field, with that spectrum's dispersion.", "check_against_measurements": {"summary": "Against measurements on dense films and bulk glasses of oxides and oxynitrides, this method's mean error, and its root-mean-square error in a change, were: density 1% low and 5% (45 cases); Young's modulus 18% low and 21% (29 cases); index 1% high and 3% (34 cases); dielectric constant κ 3% low and 37% (76 cases); Tauc gap 13% low and 23% (31 cases, and 1 with no value). Over amorphous materials of all sorts, they were 1% high and 2% for 50 bond lengths, and 1% high and 13% for 53 coordination numbers. No formation energy or thermal conductivity was compared.", "properties": {"density": {"bar": "met", "least_change_taken_as_resolved": "12%"}, "Young's modulus": {"bar": "missed, with an error in a change of 21% (23% among films), against a bar of 11% and 64% for predicting no change", "least_change_taken_as_resolved": "26%"}, "refractive index": {"bar": "missed, with an error in a change of 4.1% among films, against a bar of 3.5% and 19% for predicting no change", "least_change_taken_as_resolved": "7%"}, "dielectric constant κ": {"bar": "missed, with an error in a change of 37% (45% among films), against a bar of 15% and 90% for predicting no change", "least_change_taken_as_resolved": "57%"}, "Tauc gap": {"bar": "missed, with an error in a change of 23%, against a bar of 9% and 39% for predicting no change", "least_change_taken_as_resolved": "26%"}, "mean bond length": {"bar": "missed, with an error in a change of 2.7% among films, against a bar of 2% and 22% for predicting no change", "least_change_taken_as_resolved": "4%"}, "mean coordination number": {"bar": "missed, with an error in a change of 13% (15% among films), against a bar of 10% and 69% for predicting no change", "least_change_taken_as_resolved": "17%"}}}, "known_limit": "In the comparison with measurements, five of nine films with much La or Zr had a calculated κ of 1.6 to 1.8 times the measured one, though two of LaLuO₃ had a third too little. So a rise in κ that comes from adding either may not be real.", "atoms_in_the_cell": {"Hf": 4, "La": 36, "O": 62}, "density_g_per_cm3": 6.437, "youngs_modulus_gpa": 81.202, "mean_coordination": 6.15, "mean_bond_length_angstrom": 2.418, "formation_energy_ev_per_atom": -3.691, "bulk_modulus_gpa": 87.922, "shear_modulus_gpa": 30.162, "failures": [], "structure_from_the_learned_potential": {"cubic_cell_side_angstrom": 12.045, "positions_angstrom": {"Hf": [[4.33, 7.939, 1.077], [9.033, 11.382, 3.079], [2.271, 1.87, 11.587], [2.36, 8.147, 3.679]], "La": [[5.686, 2.133, 11.192], [8.338, 5.358, 5.388], [11.498, 3.629, 5.373], [1.664, 4.863, 2.181], [8.552, 8.502, 9.721], [1.534, 7.2, 10.376], [8.445, 1.552, 5.531], [11.365, 7.784, 4.624], [11.16, 1.167, 8.174], [8.622, 3.568, 2.227], [5.845, 7.358, 6.747], [5.254, 10.483, 4.834], [11.847, 1.335, 1.979], [7.948, 7.878, 2.865], [11.058, 7.727, 0.933], [7.644, 5.972, 11.825], [8.738, 9.746, 6.373], [5.273, 5.086, 3.102], [5.352, 3.506, 6.514], [0.6, 10.799, 10.327], [2.646, 6.075, 6.377], [11.945, 11.462, 5.249], [11.114, 6.236, 8.096], [8.33, 3.603, 8.845], [5.781, 1.638, 2.578], [2.514, 1.896, 4.492], [9.226, 0.78, 11.313], [2.94, 11.335, 1.774], [2.295, 9.256, 7.215], [1.891, 3.507, 8.612], [7.066, 10.394, 0.479], [6.832, 11.927, 8.397], [11.103, 4.244, 11.41], [3.115, 0.34, 8.103], [4.866, 9.292, 9.787], [4.813, 5.638, 9.817]], "O": [[3.822, 1.215, 0.663], [4.118, 7.544, 8.31], [9.92, 11.901, 6.674], [10.645, 11.712, 9.872], [6.558, 4.298, 10.41], [0.648, 3.107, 3.389], [3.725, 4.716, 7.999], [10.086, 7.17, 2.976], [9.557, 11.258, 1.225], [3.502, 3.512, 3.071], [1.506, 1.313, 9.75], [0.733, 8.431, 2.514], [10.243, 2.587, 9.923], [7.11, 11.439, 5.84], [4.908, 0.119, 9.575], [7.597, 7.849, 5.227], [7.281, 10.22, 2.929], [1.055, 3.045, 0.52], [6.933, 5.274, 7.357], [6.372, 3.599, 1.32], [1.402, 0.141, 3.356], [3.329, 6.676, 2.376], [0.513, 6.052, 0.387], [10.132, 2.386, 0.817], [9.966, 9.92, 4.296], [7.012, 2.078, 7.316], [9.428, 5.753, 9.88], [0.593, 5.089, 9.701], [7.578, 5.585, 3.251], [6.921, 9.25, 7.973], [6.452, 7.405, 10.224], [9.874, 2.945, 7.056], [3.677, 7.129, 11.415], [3.738, 9.278, 2.632], [4.797, 9.698, 0.146], [3.739, 8.262, 5.33], [4.243, 10.757, 6.925], [9.547, 5.242, 0.781], [1.114, 7.372, 7.907], [10.526, 0.578, 3.79], [1.269, 0.134, 0.278], [7.696, 10.622, 10.332], [7.928, 1.026, 3.248], [8.607, 8.191, 0.269], [6.033, 7.115, 1.476], [0.546, 1.583, 6.08], [1.426, 6.389, 4.33], [7.564, 1.583, 9.925], [2.567, 9.609, 9.669], [1.18, 9.284, 5.074], [11.938, 8.657, 10.952], [9.381, 3.54, 4.359], [10.52, 5.911, 5.853], [4.253, 0.154, 3.659], [3.405, 2.139, 6.722], [9.923, 8.304, 7.816], [4.815, 5.568, 5.377], [1.001, 11.188, 7.716], [0.914, 4.634, 6.886], [3.461, 3.222, 10.585], [6.344, 3.131, 4.426], [6.812, 0.618, 0.577]]}}, "structure_relaxed_by_dft": {"cubic_cell_side_angstrom": 12.005, "positions_angstrom": {"Hf": [[4.303, 7.954, 1.095], [9.076, 11.318, 3.06], [2.265, 1.898, 11.641], [2.362, 8.184, 3.624]], "La": [[5.669, 2.131, 11.312], [8.175, 5.217, 5.35], [11.384, 3.517, 5.37], [1.563, 4.896, 2.253], [9.583, 9.239, 9.829], [1.502, 7.182, 10.322], [8.382, 1.505, 5.465], [11.198, 7.699, 4.906], [11.074, 1.055, 8.194], [8.452, 3.557, 2.129], [6.015, 7.216, 7.127], [5.117, 10.275, 4.886], [11.739, 1.315, 2.025], [8.027, 7.739, 2.796], [11.331, 8.161, 1.055], [7.849, 6.301, 11.325], [8.55, 9.702, 6.296], [5.195, 4.997, 3.11], [5.324, 3.465, 6.529], [0.801, 10.884, 10.37], [2.719, 6.046, 6.296], [11.878, 11.39, 5.262], [11.045, 6.097, 8.057], [8.289, 3.484, 8.862], [5.802, 1.389, 2.68], [2.48, 1.856, 4.515], [9.194, 0.751, 11.372], [2.84, 11.153, 1.854], [2.158, 9.191, 7.173], [1.837, 3.466, 8.534], [6.967, 10.21, 0.384], [6.81, 11.901, 8.384], [11.018, 4.264, 11.439], [3.039, 0.377, 8.057], [4.781, 9.224, 9.687], [4.69, 5.48, 9.928]], "O": [[3.797, 1.195, 0.74], [3.917, 7.513, 8.142], [9.689, 11.787, 6.859], [10.588, 11.38, 9.958], [6.543, 4.311, 10.508], [0.587, 3.09, 3.416], [3.683, 4.692, 7.998], [10.286, 7.331, 2.923], [9.975, 11.332, 1.339], [3.327, 3.659, 3.34], [1.491, 1.298, 9.808], [1.456, 9.016, 1.949], [10.269, 2.455, 9.957], [7.105, 11.418, 5.476], [4.841, 11.936, 9.467], [7.676, 7.703, 5.199], [7.465, 10.082, 2.693], [1.053, 3.117, 0.575], [7.013, 5.057, 7.442], [6.093, 3.351, 1.446], [1.29, 0.115, 3.429], [3.36, 6.64, 2.406], [0.443, 6.253, 0.435], [10.075, 2.417, 0.822], [9.981, 9.914, 4.357], [6.953, 2.01, 7.313], [9.534, 5.532, 9.819], [0.615, 5.054, 9.698], [7.475, 5.538, 3.189], [6.51, 9.46, 7.624], [6.246, 7.291, 9.757], [9.818, 2.842, 7.066], [3.617, 7.086, 11.396], [4.035, 9.228, 2.795], [4.643, 9.706, 0.111], [3.535, 8.214, 5.302], [3.871, 10.799, 6.713], [9.273, 5.2, 0.701], [1.0, 7.292, 7.78], [10.453, 0.617, 3.974], [1.24, 0.187, 0.35], [7.771, 10.63, 10.249], [8.013, 1.022, 3.111], [8.891, 8.414, 0.059], [6.14, 7.343, 1.206], [0.56, 1.548, 6.248], [1.231, 6.534, 4.137], [7.515, 1.558, 9.976], [2.474, 9.469, 9.639], [1.026, 9.233, 4.91], [11.769, 8.728, 10.753], [9.308, 3.516, 4.259], [10.372, 5.747, 5.858], [4.137, 0.076, 3.71], [3.388, 2.163, 6.705], [9.964, 8.295, 7.673], [4.967, 5.584, 5.436], [0.907, 11.136, 7.825], [0.925, 4.603, 6.786], [3.485, 3.178, 10.577], [6.316, 3.035, 4.449], [6.869, 0.489, 0.583]]}}, "run_times": ["melt and quench on the learned potential PET-MAD-S 1.6 (with VASP's single points, to correct its pressure), 6 runs (102 atoms): 10,028 to 26,637 s each on 4 vCPUs (AMD EPYC, Intel Xeon).", "r²SCAN+rVV10 relaxation in VASP, 6 runs (102 atoms): 509 to 2,865 s each on 16 vCPUs (AMD EPYC, Intel Xeon).", "r²SCAN response to a field in VASP, 4 runs (102 atoms): 3,051 to 8,748 s each on 16 vCPUs (AMD EPYC, Intel Xeon).", "r²SCAN+rVV10 force constants in VASP, 4 runs (102 atoms): 1,231 to 3,562 s each on 16 vCPUs (AMD EPYC, Intel Xeon).", "r²SCAN+rVV10 elastic constants in VASP, 6 runs (102 atoms): 2,759 to 6,275 s each on 16 vCPUs (AMD EPYC, Intel Xeon).", "HSE06 levels in VASP, 4 runs (102 atoms): 638 to 1,429 s each on 16 vCPUs (AMD EPYC, Intel Xeon).", "r²SCAN optical spectrum in VASP, 4 runs (102 atoms): 1,620 to 2,307 s each on 16 vCPUs (AMD EPYC, Intel Xeon).", "r²SCAN response to a field in VASP (again, by damped steps, as the Born charges had missed their sum rule) (102 atoms): 3,422 s on 16 vCPUs (Intel Xeon)."]}